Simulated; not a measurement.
{"formula": "TaNb3Se2", "space_group": "C2/m", "property": "orbital make-up of the electronic states", "method": {"name": "r²SCAN, with Löwdin's projections of the states", "program": "our DFT code", "known_error": "In our tests on 61 crystals, our DFT code and VASP agreed within 0.05 eV on a centre and 1 point on a share nine times in ten, but another choice of orbitals often changes a share by 10 to 60% of itself, and typically moves a centre by 0.1 eV, or by 0.3 for an early metal's d and 0.7 for a metal's p."}, "notes": ["Our DFT code projects the states on free atoms' orbitals, made orthogonal by Löwdin's method, and our own script averages over energy, so counts and shares are approximate.", "A shell's centre is the mean energy of the middle 80% of its filled states, over all its element's atoms, and its marks are the means around their 10% and 90% points. Its count includes its share of the bonds, so a formally empty shell has one too.", "Energies are from the Fermi level, and states are counted down to −17 eV. A shell may have gaps between its marks, so its centre is a mean and needn't be a level. Weight in a distant band can pull a mark far out, and the centre too.", "Densities of states are of both spins, and are converged to about 5%, except beside narrow peaks and in dips. Those at the Fermi level are averaged over about 0.1 eV, so beside a steep edge they take in its tail.", "The rest of the states lies in shells that aren't named, such as most elements' outer s, or in no orbital, as between the atoms. Most metals' empty p shells aren't projected on, so their neighbours' counts and shares take in part of that weight.", "These states are calculated without spin–orbit coupling, which would split Se 4p and Ta 5d."], "values": {"filled_shells": {"Ta 5d": {"electrons_per_atom": 4.0, "centre_eV": -2.22, "lower_mark_eV": -4.8, "upper_mark_eV": -0.7}, "Nb 4d": {"electrons_per_atom": 4.3, "centre_eV": -2.46, "lower_mark_eV": -6.1, "upper_mark_eV": -0.6}, "Se 4p": {"electrons_per_atom": 4.3, "centre_eV": -5.04, "lower_mark_eV": -6.7, "upper_mark_eV": -2.4}}, "states_at_the_fermi_level_per_eV_per_atom": 0.5, "mean_states_per_eV_per_atom_in_ranges_from_the_fermi_level": {"−1.5 to 0 eV": 0.66, "−0.3 to 0 eV": 0.53, "0 to 0.3 eV": 0.57, "0 to 1.5 eV": 0.61}, "shares_at_the_fermi_level_percent": {"Nb 4d": 71, "Ta 5d": 16, "Se 4p": 7, "the rest": 6}, "states_at_the_fermi_level_per_eV_per_atom_of_its_element": {"Ta 5d": 0.47, "Nb 4d": 0.72, "Se 4p": 0.11}}, "structure": {"cell": {"a": 14.043, "b": 3.429, "c": 9.338, "beta": 92.38}, "sites": [["Ta", "4i", 0.2442, 0, 0.3776], ["Nb", "4i", 0.0858, 0, 0.6461], ["Nb", "4i", 0.2826, 0, 0.8771], ["Nb", "4i", 0.4148, 0, 0.6011], ["Se", "4i", 0.0766, 0, 0.186], ["Se", "4i", 0.3603, 0, 0.1399]], "relaxed_in": "r²SCAN", "starting_structure": "a calculated one, made by putting other elements into a structure from the Materials Project or the Crystallography Open Database and relaxing it with the learned potential PET-OMat"}, "ground_state": {"method": "r²SCAN", "program": "our DFT code", "energy_above_hull_meV_per_atom": 11, "magnetic_order": "none"}, "notes_on_the_results": {"notes": ["Within 1.5 eV of the Fermi level the density of states, per eV and atom and averaged over about 0.1 eV, is highest (0.90) at −1.25 eV. Within 1.5 eV of the Fermi level it is lowest (0.48) at −0.05 eV."]}, "run_times": {"this_property": ["Our DFT code, r²SCAN single point with density of states (12 atoms, 484 k-points, 2,800-point k-mesh for the density of states): 87 s on 16 vCPUs (AMD EPYC)."]}}